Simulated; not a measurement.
{"formula": "Ba(O2)5", "space_group": "P4/mcc", "property": "dielectric response", "method": {"name": "PBEsol perturbation theory, at 0 K, in its magnetic order", "program": "dft", "known_error": "In our tests of PBEsol on magnetic insulators, nearly all with a U, the electronic permittivity was typically 17% above the measured one (17 crystals, whose mean errors ran from 5 to 40%), and the static one typically 15% off, mostly too high, and at worst by about 43% (19, many measured at room temperature), but no tested crystal was made of layers or chains."}, "notes": ["The indices and the reflectance, at normal incidence, hold well below the gap and above the vibrations, and the polarisability is by Clausius and Mossotti's relation. A single permittivity is a mean over directions, and the single index and the reflectance follow from the mean electronic permittivity. The principal indices are listed lowest first, and the birefringence is their spread.", "Tensors have x along a and y in the plane of a and b, and a Born tensor is that of the atom at its site's listed position, with a row for each direction of the field. An element's sites are numbered in the structure's order.", "The listed frequencies are harmonic, at Γ and transverse, with each degenerate set given once. Stability away from Γ wasn't calculated.", "The remaining notes are on the crystal's structure and ground state.", "Where the moments lie on non-metals, the gap in r²SCAN+rVV10 can be far narrower than a hybrid functional's.", "r²SCAN+rVV10 can choose the wrong magnetic order, or give one to a crystal that really has none."], "caution": "Some of these results are doubtful; see the notes after them.", "values": {"static_permittivity": 12.9, "electronic_permittivity": 5.49, "ionic_permittivity": 7.37, "refractive_index": 2.34, "principal_refractive_indices": [2.119, 2.448, 2.448], "birefringence": 0.329, "reflectance_below_the_gap": 0.161, "electronic_polarisability_Å3_per_formula_unit": 23.3, "static_permittivity_tensor": [[11.7, 0, 0], [0, 11.7, 0], [0, 0, 15.3]], "electronic_permittivity_tensor": [[5.99, 0, 0], [0, 5.99, 0], [0, 0, 4.49]], "born_charges_e": [{"site": "Ba", "mean": 3.29, "tensor": [[2.97, 0, 0], [0, 2.97, 0], [0, 0, 3.91]]}, {"site": "O1", "mean": -0.07, "tensor": [[-0.09, -0.08, 0], [0.08, -0.09, 0], [0, 0, -0.04]]}, {"site": "O2", "mean": -0.39, "tensor": [[-0.15, 0.04, -0.22], [-0.06, -0.55, 0.64], [-1.02, 2.17, -0.48]]}], "infrared_active_frequencies_cm-1": [32, 41, 80, 115, 117, 118, 137, 143, 226, 243, 413, 1182], "permittivity_that_each_adds": [0.17, 1.62, 2.81, 0.01, 0.22, 0.56, 0.12, 1.33, 0.06, 0.24, 0.01, 0.2], "other_optical_frequencies_cm-1": [29, 77, 93, 102, 104, 116, 128, 129, 132, 153, 158, 159, 168, 172, 238, 238, 408, 409, 415, 430, 434, 437, 440, 681, 681, 1156, 1201, 1278, 1337, 1339, 1350, 1354, 1498, 1501], "highest_polar_longitudinal_frequency_cm-1": 1261}, "structure": {"cell": {"a": 5.759, "c": 10.014}, "sites": [["Ba", "2a", 0, 0, 0.25], ["O", "4h", 0.5, 0.5, 0.0601], ["O", "16n", 0.0413, 0.3994, 0.1014]], "relaxed_in": "r²SCAN+rVV10", "starting_structure": "a calculated one from the Materials Project"}, "ground_state": {"method": "r²SCAN+rVV10", "program": "dft", "energy_above_hull_meV_per_atom": 168, "magnetic_order": "ferrimagnetic", "kind_of_order_is_decided_in_this_method": false}, "notes_on_the_results": {"notes": ["In r²SCAN+rVV10 the gap is under 0.3 eV, so the crystal was relaxed again in PBEsol. These results are for that crystal, and the structure that is given is the one from which it began. The new cell is 2.1% smaller, and its gap on the k-mesh is 0.31 eV.", "The least direct gap is only 0.52 eV in PBEsol, whose gaps are usually too narrow, so the electronic permittivity and the figures that follow from it may be too large. In our tests r²SCAN's ε∞ was 7% above measurement in GaAs, but 29% in Cu₂O, whose band edge has d states.", "Of the 7.37 that the ions add to the mean permittivity, 2.81 comes from the vibration at 80 cm⁻¹ (kinetic energy 51% O and 49% Ba), 1.62 from that at 41 cm⁻¹ (77% O and 23% Ba) and 1.33 from that at 143 cm⁻¹ (75% O and 25% Ba). The lowest vibration that adds 0.1 or more is at 32 cm⁻¹ (99% O), and adds 0.17. The polar vibrations' mean frequency, weighted by what each adds and taken over inverse squares, is 66 cm⁻¹.", "The lowest optical vibration's kinetic energy is 61% Ba and 39% O, and the highest one's 100% O.", "With so narrow a gap the electronic permittivity can be far off.", "The structure's symmetry forbids piezoelectricity.", "The remaining notes are on the crystal's structure and ground state.", "The magnetic order is undecided, since the lowest states are too close to rank with confidence.", "The gap depends on the order: in r²SCAN+rVV10 and on the same k-points, another state, with opposed spins and no net moment, has a gap that is 0.15 eV wider."]}, "run_times": {"this_property": ["PBEsol single point (22 atoms, 36 k-points, spin-polarised): 11 s on 4 vCPUs (AMD EPYC).", "PBEsol relaxation, 2 runs (22 atoms, spin-polarised): 13 s (128 k-points, 2 steps) and 17 s (75 k-points, 10 steps) on 16 vCPUs (AMD EPYC).", "PBEsol single point with band energies, 2 runs (22 atoms, 128 k-points, spin-polarised): 11 s (bands at 16 k-points) and 24 s (bands at 63 k-points) on 16 vCPUs (AMD EPYC).", "PBEsol single point with band energies (22 atoms, 128 k-points, bands at 5 k-points, spin-polarised): 26 s on 4 vCPUs (AMD EPYC).", "PBEsol DFPT Γ-point phonons, permittivity and Born charges with their ground state (22 atoms, 128 k-points, 128-point k-mesh for the field's response in a reduced basis, spin-polarised): 9.6 min on 16 vCPUs (AMD EPYC).", "Together these used 2.9 vCPU-hours."]}}